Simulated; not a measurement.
{"formula": "InTaO4", "space_group": "P2/c", "property": "core-level binding energy in X-ray photoemission", "of": {"line": "O 1s"}, "method": {"name": "HSE06 without the valence electrons' spin–orbit coupling, with a core electron taken out of one atom in a supercell of 48 atoms, and the valence electrons relaxed (ΔSCF)", "program": "dft", "known_error": "In our tests without moments, this calculation in HSE06 missed 25 measured lines of B to Ti by 0.45 eV on average, mostly on the low side."}, "notes": ["The hole leaves the supercell charged. The DFT code adds 0.55 eV for its periodic images, with the electrons' permittivity of 4.3 to 4.7 that it gives in r²SCAN.", "Counted from the valence band's top, an energy tells as much of that top as of the atom's charge, and a spectrum that is counted from the Fermi level would lie higher.", "The sites of O are numbered as the structure lists them, and a value without a site is the mean over its atoms.", "The energies are the calculation's own, with no measured line to set their scale. In the supercell, the DFT code's search for a lower state of the electrons was off. Satellites, vibrations and surfaces are left out.", "The remaining notes are on the crystal's structure and ground state.", "In a wide-gap oxide of Ti, V, Nb, Ta, Mo or W, the gap in r²SCAN is typically 0 to 15% below the measured edge of absorption, by our tests."], "structure": {"cell": {"a": 4.842, "b": 5.799, "c": 5.168, "beta": 91.31}, "sites": [["In", "2e", 0, 0.1771, 0.25], ["Ta", "2f", 0.5, 0.6732, 0.25], ["O", "4g", 0.2404, 0.1202, 0.5993], ["O", "4g", 0.2856, 0.397, 0.0633]], "relaxed_in": "r²SCAN", "starting_structure": "a measured one from the Crystallography Open Database"}, "values": {"binding_energy_from_the_valence_band_top_eV": 526.44, "binding_energy_from_the_valence_band_top_by_site_eV": {"O1": 526.41, "O2": 526.47}, "counted_from": "the valence band's top"}, "ground_state": {"method": "r²SCAN", "program": "dft", "energy_above_hull_meV_per_atom": 0, "magnetic_order": "none"}, "notes_on_the_results": {"notes": ["The same calculation in plain r²SCAN gives a mean of 527.86 eV. Part of that difference is the core's own, and alike in all of the element's crystals."]}, "run_times": {"this_property": ["HSE06 single point (12 atoms, 32 k-points): 13 s on 16 vCPUs (AMD EPYC).", "r²SCAN DFPT permittivity and Born charges with their ground state (12 atoms, 72 k-points, further k-points of its own for the field's response): 11 s on 16 vCPUs (Intel Xeon).", "pydefect, image-charge correction: 2 s on 4 vCPUs (Intel Xeon).", "HSE06 ΔSCF core-level binding energy from a ground state and a spin-polarised core-hole run, 2 runs (48 atoms, 2×2×2 k-mesh): 11 to 13 min each on 16 vCPUs (AMD EPYC).", "r²SCAN single point (12 atoms, 32 k-points): 5 s on 4 vCPUs (AMD EPYC).", "r²SCAN ΔSCF core-level binding energy from a ground state and a spin-polarised core-hole run, 2 runs (48 atoms, 2×2×2 k-mesh): 40 to 42 s each on 16 vCPUs (AMD EPYC).", "Together these used 7.0 vCPU-hours."]}}